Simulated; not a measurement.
{"formula": "Ca2AgSi3", "space_group": "Fmmm", "property": "surface energy and work function", "of": {"face": "(0 1 0)", "terminations": ["AgSi3, with 2 Ca at 2.16 Å beneath it as cut", "2 Ca, with AgSi3 at 2.16 Å beneath it as cut"]}, "method": {"name": "r²SCAN on a slab", "program": "dft", "known_error": "In our r²SCAN tests, work functions were 0.2 eV too low on average and up to 0.7 (37 faces of 16 crystals), and five elements' mean surface energies within 21% of measurement; compounds' are untested."}, "notes": ["Those differ slightly, which adds to the error of any difference between the runs, and can by itself fail a check.", "The surface stress is rough: in our test on one face of a metal, it went from 0.8 to 1.9 N/m with the mesh and the thickness.", "The cut breaks 30.2 Ca–Si (3.16 to 3.26 Å) and 10.1 Ca–Ag (3.23 to 3.24 Å) bonds per nm², for the two new faces together.", "The slab's two sides differ, so its energy and stress are their means, and any pair of numbers is in the order of the terminations.", "The slab is bare and stoichiometric. A learned potential (PET-OMat) chose its cut and starting positions, from which r²SCAN relaxed it, with its middle held. A reconstruction may have been missed, and no other thickness was tried."], "structure": {"cell": {"a": 8.295, "b": 8.657, "c": 14.351}, "sites": [["Ca", "8f", 0.25, 0.25, 0.25], ["Ca", "8h", 0, 0.2473, 0], ["Ag", "8i", 0, 0, 0.3334], ["Si", "8i", 0, 0, 0.162], ["Si", "16n", 0.2441, 0, 0.081]], "relaxed_in": "r²SCAN", "starting_structure": "a measured one from the Crystallography Open Database", "slab": {"atoms": 36, "thickness_A": 13.0, "surface_cell": {"a": 8.29, "b": 8.29, "gamma": 119.9}}}, "values": {"mean_surface_energy_J_per_m2": 1.21, "work_function_eV": [4.79, 3.38], "mean_tensile_surface_stress_averaged_over_directions_N_per_m": 0.0, "outer_atoms_move_out_from_slab_middle_A": [{"Si": -0.06, "Ag": -0.06}, {"Ca": -0.08}]}, "ground_state": {"method": "r²SCAN", "program": "dft", "energy_above_hull_meV_per_atom": 0, "magnetic_order": "none"}, "notes_on_the_results": {"notes": ["Another cut of this face gives 1.13 J/m²."]}, "run_times": {"this_property": ["The learned potential PET-OMat, first guess at the structure, which DFT may not use (12 atoms): 8 s on 4 vCPUs (Intel Xeon).", "The learned potential PET-OMat, screening and relaxations of candidate slabs, 3 runs (at most 112 atoms): from 35 s (1 face) to 3.2 min (13 faces) on 16 vCPUs (AMD EPYC), summing to 4.6 min.", "r²SCAN relaxation in a fixed cell, 6 runs (cell with vacuum): from 26 s (24 atoms, 49 k-points, 5 steps) to 67 s (48 atoms, 25 k-points, 6 steps) on 16 vCPUs (AMD EPYC), summing to 4.1 min.", "r²SCAN single point, 9 runs: from 19 s (12 atoms, 735 k-points) to 68 s (48 atoms, 49 k-points, cell with vacuum) on 16 vCPUs (AMD EPYC), summing to 5.6 min.", "r²SCAN single point (36 atoms, 49 k-points, cell with vacuum): 86 s on 16 vCPUs (AMD EPYC).", "Together these used 4.2 vCPU-hours.", "These runs were for 6 cuts of its faces together."]}}